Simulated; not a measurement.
{"material": "amorphous SiO₂/largely crystalline HfO₂ with an oxide layer of 50% Ge and 50% Sr, at 3.6×10¹⁴ cations/cm²", "family": "thinner and thicker dipole layers between amorphous silica and largely crystalline hafnia", "design": {"dopant": "Sr", "codopant": "Ge", "share": 50, "cations": 4}, "added_cations_1e14_per_cm2": {"Ge": 1.81, "Sr": 1.81}, "method": "Learned potentials made this structure. NEP89 quenched the two films, and PET-MAD relaxed them, and then, with every mass set to 25 u, melted the middle of the stack at 5000 K, held it at 3200 K for 4.5 ps, cooled it to 1400 K in 9 ps and then to 100 K, and relaxed it. r²SCAN at 500 eV (PAW, Γ point, dipole correction) then relaxed it for up to 12 steps, towards 0.12 eV/Å. Atoms tagged 0 stayed where the potentials put them, and those tagged 2 moved as one body. The undoped stacks' and crystalline oxides' values were calculated beforehand in the DFT code, with the same PAW files. A threshold shift is the vacuum step of a blank, which is the same stack with a layer of HfO₂, less this stack's. The blank's layer has as many cations as this one. What HSE06 adds to the blank is taken from a blank with eight. No cell was tested for whether bonds still join the silica to the hafnia.", "check_against_measurements": "At this dose the method failed its check. With La, Al and Y, mean shifts from the blank were 0.165 V off, where predicting no shift gives 0.166, though the three came out in the measured order. From the stack with no layer, which wasn't the check's zero, they were 0.05 V off. The measured values were interpolated or scaled from other doses, and the other elements and quantities are unchecked at this one. No measured shift was compared for Ge. Measured with Sr alone, in other stacks: the most negative of five caps of unknown dose (Kirsch et al., Applied Physics Letters, 2008), whose shifts were 0.25 to 0.6 V in size (Sivasubramani et al., VLSI Symposium 2007).", "limits": "There is no silicon channel, gate metal or fixed charge, and the layer was put at the interface by hand. The potentials have no explicit long-range electrostatics. PET-MAD's energies favour large dipoles more than r²SCAN's do, so it probably exaggerates differences between layers. The slab's free faces can set its gap. The melt's height is fixed by an assumed volume for each oxide, which the added thickness mostly repeats.", "note": "This is one small glass. Its step scatters from glass to glass by 0.6 to 1.2 V, depending on the layer, so only the mean of many is a prediction. A state's shares are as the DFT code divides it among the atoms, and another division would give other shares.", "zero_of_the_shifts": "The blank only adds HfO₂ to HfO₂, which should shift nothing, yet its vacuum step lies 0.21 ± 0.05 V from that of the stack with no layer, for an unknown cause. So the zero of these shifts is unsure by about that much, and those from the blank were mostly more negative than the measured ones.", "threshold_shift_of_all_cells_V": {"mean": -0.44, "standard_error": 0.072, "cells": 128, "mean_from_the_stack_with_no_layer": -0.226}, "r2SCAN": {"vacuum_step_hafnia_less_silica_eV": -1.182, "slab_gap_eV": 4.358, "highest_filled_state_shares": {"Si": 0.03, "O": 0.95, "Hf": 0.01, "Ge": 0.0, "Sr": 0.01}, "lowest_empty_state_shares": {"Si": 0.0, "O": 0.39, "Hf": 0.61, "Ge": 0.0, "Sr": 0.0}, "threshold_shift_V": 0.03, "largest_force_left_eV_per_angstrom": 0.119, "dopants": {"Ge": {"effective_coordination_number": 4.18, "oxygen_bond_angstrom": 1.78, "share_of_its_oxygens_on_Si": 0.11, "share_of_its_oxygens_on_Hf": 0.78}, "Sr": {"effective_coordination_number": 6.2, "oxygen_bond_angstrom": 2.554, "share_of_its_oxygens_on_Si": 0.54, "share_of_its_oxygens_on_Hf": 0.69}}, "Si_O_Si_bridges": 42, "oxygens_on_one_Si": 12, "O_O_bonds": 0}, "structure_from_the_learned_potentials": {"cell_angstrom": [10.5, 10.5, 28.0], "elements": "Si O O O O Si O Si O O O O O O O O Si O O O O Si Si O Si Si Si Si O O O O O O O O O Si O O O Si Si O O O Si O Si Si Si Si O O Si O O O O O O O Si Si O O Si Si O Si O O Hf O O O Hf O O Hf O Hf Hf Hf O O O Hf Hf Hf O O O O O O O O O O O Hf O Hf Hf O O O Hf Hf O Hf O Hf O O O O O Hf Hf O O O O O Hf O O O O Hf Hf O Hf O O O O O O O Hf Hf Ge Sr O O O Ge O Sr O O", "tags": "1111100110011010000000000111011101111111110010011001101101101011000000012121111111212112121212121221222211211111112122222122211122122111222212221111111111", "positions_angstrom": [[2.274, 8.766, 13.066], [4.917, 3.973, 11.186], [8.448, 9.374, 13.359], [2.272, 7.566, 11.916], [4.233, 0.156, 10.609], [8.188, 0.898, 7.014], [1.486, 5.811, 5.365], [2.835, 0.641, 11.226], [0.234, 5.92, 12.241], [5.612, 6.841, 7.361], [10.018, 4.666, 8.624], [8.064, 0.753, 11.172], [7.551, 4.646, 11.398], [2.063, 1.444, 7.985], [8.726, 8.885, 10.628], [3.98, 1.221, 6.036], [5.26, 0.381, 6.607], [0.76, 6.857, 7.68], [5.217, 0.581, 8.208], [10.128, 4.132, 6.118], [8.543, 2.496, 7.34], [6.962, 6.324, 8.16], [1.515, 7.2, 6.274], [6.756, 0.891, 6.202], [4.861, 9.972, 9.316], [1.689, 6.081, 11.538], [9.554, 1.46, 11.022], [6.743, 1.933, 14.312], [9.312, 0.175, 6.04], [2.874, 2.248, 11.445], [5.646, 6.216, 12.223], [2.647, 4.892, 12.088], [3.102, 7.544, 6.488], [1.065, 8.638, 14.077], [2.51, 10.306, 12.56], [3.584, 8.557, 14.013], [6.248, 9.362, 9.901], [8.296, 3.664, 12.409], [1.751, 0.089, 10.161], [10.24, 1.511, 9.556], [6.272, 5.685, 9.529], [3.599, 3.574, 12.092], [1.259, 4.335, 6.078], [4.125, 8.691, 8.623], [1.537, 5.844, 9.946], [7.865, 5.227, 7.294], [2.407, 1.551, 6.355], [5.997, 8.216, 13.912], [5.644, 6.625, 13.791], [0.943, 5.465, 8.501], [9.067, 4.085, 7.373], [7.732, 9.142, 9.333], [5.494, 0.909, 14.184], [0.387, 9.993, 7.904], [8.77, 9.911, 11.883], [7.144, 2.667, 12.95], [1.448, 0.438, 5.659], [10.204, 0.275, 12.007], [10.0, 3.375, 16.54], [7.754, 7.709, 8.593], [9.499, 2.935, 11.614], [8.077, 10.421, 8.359], [6.054, 5.139, 11.045], [10.102, 5.632, 13.701], [0.643, 8.482, 5.721], [5.111, 9.277, 6.282], [0.287, 9.986, 6.281], [4.492, 8.036, 7.166], [2.027, 2.975, 5.621], [0.948, 0.635, 8.905], [1.867, 4.512, 7.581], [8.999, 4.439, 13.633], [8.606, 9.673, 21.097], [9.148, 6.266, 18.924], [4.725, 9.666, 22.583], [2.347, 3.486, 16.279], [0.174, 1.201, 18.586], [8.857, 8.482, 16.675], [4.237, 0.904, 16.453], [10.018, 8.04, 18.433], [3.513, 6.193, 18.892], [4.679, 7.88, 18.456], [0.771, 0.912, 22.194], [4.116, 2.732, 15.535], [7.491, 0.924, 20.813], [5.903, 9.573, 18.583], [6.636, 1.412, 17.788], [6.022, 0.919, 22.207], [7.946, 8.057, 14.831], [3.363, 6.157, 21.103], [8.947, 2.658, 18.898], [1.916, 9.659, 22.621], [6.226, 3.098, 15.428], [4.725, 6.161, 22.584], [3.717, 8.707, 16.742], [1.917, 6.157, 22.621], [3.411, 9.752, 18.936], [7.17, 6.173, 22.635], [1.92, 2.658, 22.62], [1.07, 3.0, 18.771], [4.775, 4.417, 20.619], [0.773, 7.91, 22.198], [4.771, 0.914, 20.622], [0.772, 4.41, 22.197], [2.743, 4.28, 18.254], [8.68, 9.431, 19.067], [4.728, 2.669, 22.576], [3.925, 3.22, 13.645], [4.824, 9.675, 15.103], [7.602, 10.015, 17.536], [5.985, 6.873, 17.44], [4.79, 0.894, 18.479], [4.517, 4.188, 16.995], [9.965, 4.462, 18.431], [10.018, 0.924, 20.61], [1.517, 0.548, 16.997], [10.022, 7.918, 20.614], [4.775, 7.909, 20.625], [9.975, 9.673, 22.568], [6.022, 4.419, 22.209], [8.608, 6.173, 21.102], [6.62, 9.397, 15.909], [7.493, 7.921, 20.817], [7.171, 2.67, 22.629], [7.168, 9.671, 22.626], [1.188, 8.065, 17.246], [6.124, 5.26, 16.364], [7.02, 6.157, 14.673], [2.244, 0.909, 20.806], [9.976, 6.168, 22.576], [7.76, 4.492, 17.239], [8.606, 2.674, 21.098], [3.361, 9.66, 21.104], [0.796, 5.07, 14.68], [8.072, 2.54, 16.876], [3.657, 2.511, 18.95], [10.02, 4.421, 20.613], [2.249, 7.908, 20.813], [7.493, 4.426, 20.818], [2.245, 4.409, 20.807], [0.917, 2.171, 14.257], [9.979, 2.669, 22.57], [6.024, 7.917, 22.211], [3.361, 2.661, 21.099], [0.815, 3.421, 15.359], [10.446, 0.142, 14.815], [9.24, 0.777, 17.208], [1.111, 5.377, 17.802], [0.755, 9.732, 18.996], [2.072, 9.535, 17.69], [9.492, 6.925, 14.377], [2.304, 6.861, 15.504], [4.596, 5.942, 14.81], [8.06, 1.436, 15.093]]}, "structure_after_r2SCAN": {"cell_angstrom": [10.5, 10.5, 28.0], "elements": "Si O O O O Si O Si O O O O O O O O Si O O O O Si Si O Si Si Si Si O O O O O O O O O Si O O O Si Si O O O Si O Si Si Si Si O O Si O O O O O O O Si Si O O Si Si O Si O O Hf O O O Hf O O Hf O Hf Hf Hf O O O Hf Hf Hf O O O O O O O O O O O Hf O Hf Hf O O O Hf Hf O Hf O Hf O O O O O Hf Hf O O O O O Hf O O O O Hf Hf O Hf O O O O O O O Hf Hf Ge Sr O O O Ge O Sr O O", "tags": "1111100110011010000000000111011101111111110010011001101101101011000000012121111111212112121212121221222211211111112122222122211122122111222212221111111111", "positions_angstrom": [[2.436, 8.757, 12.996], [5.027, 3.952, 11.141], [8.627, 9.338, 13.312], [2.423, 7.589, 11.813], [4.245, 0.157, 10.61], [8.188, 0.898, 7.014], [1.486, 5.811, 5.365], [2.854, 0.671, 11.214], [0.359, 5.981, 12.188], [5.612, 6.841, 7.361], [10.018, 4.666, 8.624], [8.104, 0.773, 11.19], [7.658, 4.773, 11.37], [2.063, 1.444, 7.985], [8.761, 8.907, 10.594], [3.98, 1.221, 6.036], [5.26, 0.381, 6.607], [0.76, 6.857, 7.68], [5.217, 0.581, 8.208], [10.128, 4.132, 6.118], [8.543, 2.496, 7.34], [6.962, 6.324, 8.16], [1.515, 7.2, 6.274], [6.756, 0.891, 6.202], [4.861, 9.972, 9.316], [1.814, 6.105, 11.481], [9.58, 1.494, 10.986], [6.942, 1.96, 14.189], [9.312, 0.175, 6.04], [2.923, 2.281, 11.395], [5.688, 6.241, 12.16], [2.77, 4.92, 12.04], [3.102, 7.544, 6.488], [1.251, 8.557, 14.022], [2.542, 10.336, 12.551], [3.788, 8.587, 13.876], [6.254, 9.365, 9.901], [8.416, 3.755, 12.335], [1.765, 0.112, 10.158], [10.232, 1.517, 9.507], [6.279, 5.668, 9.497], [3.696, 3.581, 12.034], [1.259, 4.335, 6.078], [4.125, 8.691, 8.623], [1.615, 5.833, 9.907], [7.865, 5.227, 7.294], [2.407, 1.551, 6.355], [6.187, 8.213, 13.844], [5.786, 6.635, 13.724], [0.943, 5.465, 8.501], [9.067, 4.085, 7.373], [7.734, 9.144, 9.324], [5.702, 0.93, 14.061], [0.387, 9.993, 7.904], [8.856, 9.929, 11.846], [7.259, 2.758, 12.845], [1.448, 0.438, 5.659], [10.273, 0.319, 11.947], [10.26, 3.386, 16.416], [7.754, 7.709, 8.593], [9.572, 2.993, 11.506], [8.077, 10.421, 8.359], [6.122, 5.152, 11.018], [10.281, 5.637, 13.655], [0.643, 8.482, 5.721], [5.111, 9.277, 6.282], [0.287, 9.986, 6.281], [4.492, 8.036, 7.166], [2.027, 2.975, 5.621], [0.948, 0.635, 8.905], [1.867, 4.512, 7.581], [9.173, 4.45, 13.572], [8.93, 9.692, 20.957], [9.426, 6.28, 18.792], [5.049, 9.685, 22.444], [2.584, 3.493, 16.163], [0.438, 1.218, 18.433], [9.086, 8.481, 16.582], [4.492, 0.91, 16.347], [10.296, 8.052, 18.305], [3.811, 6.214, 18.757], [4.96, 7.894, 18.313], [1.095, 0.93, 22.054], [4.34, 2.733, 15.439], [7.815, 0.943, 20.674], [6.184, 9.586, 18.463], [6.91, 1.431, 17.663], [6.346, 0.938, 22.068], [8.127, 8.025, 14.774], [3.687, 6.176, 20.963], [9.232, 2.667, 18.755], [2.24, 9.678, 22.482], [6.435, 3.104, 15.323], [5.049, 6.179, 22.445], [3.988, 8.714, 16.61], [2.241, 6.175, 22.482], [3.698, 9.765, 18.8], [7.494, 6.191, 22.496], [2.244, 2.676, 22.481], [1.348, 3.005, 18.643], [5.099, 4.435, 20.48], [1.097, 7.928, 22.059], [5.095, 0.933, 20.482], [1.096, 4.428, 22.058], [3.013, 4.29, 18.144], [8.995, 9.475, 18.934], [5.052, 2.687, 22.437], [4.07, 3.224, 13.566], [5.055, 9.686, 14.981], [7.87, 10.022, 17.421], [6.288, 6.922, 17.281], [5.075, 0.908, 18.352], [4.757, 4.2, 16.89], [10.25, 4.478, 18.299], [10.342, 0.942, 20.47], [1.77, 0.561, 16.845], [10.346, 7.937, 20.475], [5.099, 7.928, 20.485], [10.299, 9.692, 22.428], [6.346, 4.438, 22.07], [8.932, 6.191, 20.963], [6.861, 9.463, 15.782], [7.817, 7.94, 20.677], [7.495, 2.689, 22.49], [7.492, 9.689, 22.487], [1.458, 8.093, 17.132], [6.358, 5.255, 16.271], [7.186, 6.128, 14.537], [2.568, 0.928, 20.666], [10.3, 6.186, 22.436], [8.006, 4.502, 17.105], [8.93, 2.692, 20.959], [3.685, 9.679, 20.965], [1.019, 5.052, 14.556], [8.33, 2.554, 16.731], [3.95, 2.526, 18.819], [10.344, 4.44, 20.474], [2.573, 7.926, 20.673], [7.817, 4.445, 20.679], [2.569, 4.427, 20.668], [1.128, 2.164, 14.115], [10.303, 2.688, 22.43], [6.348, 7.935, 22.072], [3.685, 2.68, 20.96], [1.068, 3.407, 15.228], [10.673, 0.121, 14.684], [9.494, 0.795, 17.042], [1.387, 5.403, 17.676], [1.046, 9.765, 18.872], [2.344, 9.563, 17.566], [9.681, 6.89, 14.406], [2.51, 6.833, 15.426], [4.765, 5.961, 14.769], [8.294, 1.482, 14.918]]}, "run_times": ["melt and quench of 2 cells with the learned potential PET-MAD, 64 runs (154 atoms): 1,842 to 5,367 s each on 4 vCPUs (AMD EPYC, Intel Xeon).", "r²SCAN relaxation, 128 runs (154 atoms): 109 to 813 s each on 16 vCPUs (AMD EPYC, Intel Xeon).", "HSE06 single point, 4 runs (154 atoms): 447 to 645 s each on 16 vCPUs (AMD EPYC)."]}